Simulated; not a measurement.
{"formula": "YNiSn2", "space_group": "Cmcm", "property": "Mössbauer parameters", "of": {"nucleus": "119Sn"}, "method": {"name": "r²SCAN", "program": "dft", "known_error": "In our tests its isomer shifts missed 27 measured ones by 0.12 mm/s on average, and its splittings were typically a quarter off, and too large for tin(II)."}, "notes": ["The parameters are for atoms at rest. Velocities are for the γ ray of 23.87 keV. The splitting has the sign of eQVzz, for the excited level's tabulated quadrupole moment Q of −132 mb (Stone, IAEA, INDC(NDS)-0833, 2021). A site's number counts its element's sites in the structure's order.", "The isomer shift is against CaSnO₃ or SnO₂, from the density at the nucleus by a straight line that is fitted to the measured shifts of 27 sites. How well it ranks similar crystals hasn't been tested.", "Spin–orbit coupling is left out, which can move the gradients at and beside Sn. In our tests it moved some heavy elements' by next to nothing, and Bi's in Bi₂Se₃ by over half."], "caution": "The crystal's structure or ground state is in some doubt; see the notes after the results.", "values": {"sites": {"Sn1": {"isomer_shift_mm_per_s": 1.8, "quadrupole_splitting_mm_per_s": -0.66, "Vzz_1e21_V_per_m2": 7.91, "asymmetry": 0.06, "Vzz_axis": "along c"}, "Sn2": {"isomer_shift_mm_per_s": 1.57, "quadrupole_splitting_mm_per_s": 1.12, "Vzz_1e21_V_per_m2": -13.4, "asymmetry": 0.15, "Vzz_axis": "along b"}}, "mean_isomer_shift_mm_per_s": 1.69}, "structure": {"cell": {"a": 4.276, "b": 18.65, "c": 4.387}, "sites": [["Y", "4c", 0, 0.1101, 0.25], ["Ni", "4c", 0, 0.3234, 0.25], ["Sn", "4c", 0, 0.4537, 0.25], ["Sn", "4c", 0, 0.7483, 0.25]], "relaxed_in": "r²SCAN", "starting_structure": "a guess, made by putting other elements into a known structure and scaling its cell"}, "ground_state": {"method": "r²SCAN", "program": "dft", "energy_above_hull_meV_per_atom": 60, "magnetic_order": "none"}, "notes_on_the_results": {"notes": ["By Löwdin's projections, Sn1's valence shell holds 1.35 s and 3.03 p electrons, of which the p orbital along the axis of Vzz holds 0.91 electrons, and the two across it 1.06 each on average; Sn2's valence shell holds 1.35 s and 2.99 p electrons, of which the p orbital along the axis of Vzz holds 1.16 electrons, and the two across it 0.91 each on average. These counts move charge from anions to cations, so they compare only between sites with like neighbours, and to about 0.03 electron. In our tests such counts followed large changes of a gradient, but not always those of about 10%. In a few test crystals an s electron was worth about +3.6 mm/s of shift, and a p electron −0.4.", "The remaining notes are on the crystal's structure and ground state.", "The crystal lies 60 meV per atom above another structure of this formula, one from the Materials Project in space group Pnma."]}, "run_times": {"this_property": ["r²SCAN single point with electric field gradients, 2 runs (8 atoms): 22 s (1,200 k-points) and 39 s (2,560 k-points) on 16 vCPUs (Intel Xeon).", "r²SCAN single point (8 atoms, 560 k-points): 49 s on 4 vCPUs (Intel Xeon).", "Together these used 20 vCPU-minutes."]}}